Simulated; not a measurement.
{"formula": "SrFeF4", "space_group": "I4/mcm", "property": "infrared spectrum", "method": {"name": "r²SCAN+U (U = 2.5 eV on Fe), from the harmonic vibrations at Γ and the Born charges, with those charges from Berry phases, and with the electronic permittivity in HSE06", "program": "dft", "known_error": "In our tests of r²SCAN on 200 measured infrared and Raman lines of 41 crystals, half of the frequencies were within 1.6% and nine in ten within 7%, soft ones worst, but no intensity was compared with a measurement; none of those tests was on a magnet."}, "notes": ["In our tests HSE06's electronic permittivity was 5% below the measured one in MnO, and 7 to 25% below PBEsol+U's in four oxides.", "By symmetry, the optical modes are 2A1g + B1g + 2B2g + 4Eg, seen in Raman spectra alone; 3A2u + 5Eu, seen in infrared spectra alone; and A1u + 2A2g + 3B1u + B2u, seen in neither.", "Only a few kinds of bond are examined in naming a mode's motion, so it may also stretch others.", "The lines are at their harmonic, transverse frequencies. Stability away from Γ wasn't calculated. Intensities are areas, averaged over directions and for a mole of the formula as it's written. A relative one has the largest as 100, and is null where symmetry forbids the line. Brackets give the direction of the field that is absorbed. Only the main shares of the kinetic energy are given.", "The remaining notes are on the crystal's structure and ground state.", "In our tests on five chlorides and bromides, the gap in r²SCAN with a U was up to 1.5 eV too narrow. We have tested no fluoride, whose gap may be several eV too narrow.", "r²SCAN+U can choose the wrong magnetic order, or give one to a crystal that really has none."], "caution": "The crystal's structure or ground state is in some doubt; see the notes after the results.", "structure": {"cell": {"a": 5.697, "c": 10.898}, "sites": [["Sr", "4a", 0, 0, 0.25], ["Fe", "4d", 0, 0.5, 0], ["F", "16l", 0.1767, 0.6767, 0.1261]], "relaxed_in": "r²SCAN+U (U = 2.5 eV on Fe)", "starting_structure": "a calculated one from the Alexandria database"}, "values": {"infrared_active_lines": 8, "strongest_line_cm-1": 420, "its_intensity_km_per_mol": 339, "total_intensity_km_per_mol": 1351, "highest_polar_longitudinal_frequency_cm-1": 531, "lines": [{"frequency_cm-1": 61, "symmetry": "Eg", "relative_intensity": null, "raman_active": true, "kinetic_energy": "F 98%", "motion": "turns FeF₄ groups"}, {"frequency_cm-1": 70, "symmetry": "Eu (⊥ c)", "relative_intensity": 35, "raman_active": false, "kinetic_energy": "Fe 72%, F 28%"}, {"frequency_cm-1": 102, "symmetry": "A2g", "relative_intensity": null, "raman_active": false, "kinetic_energy": "Sr 87%"}, {"frequency_cm-1": 118, "symmetry": "B1u", "relative_intensity": null, "raman_active": false, "kinetic_energy": "F 58%, Fe 42%", "motion": "shifts FeF₄ groups"}, {"frequency_cm-1": 140, "symmetry": "A2u (∥ c)", "relative_intensity": 29, "raman_active": false, "kinetic_energy": "F 86%", "motion": "bends FeF₄ groups"}, {"frequency_cm-1": 148, "symmetry": "Eu (⊥ c)", "relative_intensity": 21, "raman_active": false, "kinetic_energy": "Sr 48%, Fe 28%, F 24%"}, {"frequency_cm-1": 176, "symmetry": "Eg", "relative_intensity": null, "raman_active": true, "kinetic_energy": "Sr 96%"}, {"frequency_cm-1": 189, "symmetry": "B2u", "relative_intensity": null, "raman_active": false, "kinetic_energy": "F 100%", "motion": "bends FeF₄ groups"}, {"frequency_cm-1": 197, "symmetry": "B1g", "relative_intensity": null, "raman_active": true, "kinetic_energy": "F 100%", "motion": "turns FeF₄ groups"}, {"frequency_cm-1": 200, "symmetry": "A1g", "relative_intensity": null, "raman_active": true, "kinetic_energy": "F 100%", "motion": "bends FeF₄ groups"}, {"frequency_cm-1": 213, "symmetry": "A2u (∥ c)", "relative_intensity": 18, "raman_active": false, "kinetic_energy": "Sr 54%, Fe 26%, F 20%"}, {"frequency_cm-1": 214, "symmetry": "Eu (⊥ c)", "relative_intensity": 42, "raman_active": false, "kinetic_energy": "F 62%, Fe 38%", "motion": "bends FeF₄ groups"}, {"frequency_cm-1": 221, "symmetry": "B2g", "relative_intensity": null, "raman_active": true, "kinetic_energy": "F 100%", "motion": "bends FeF₄ groups"}, {"frequency_cm-1": 231, "symmetry": "Eg", "relative_intensity": null, "raman_active": true, "kinetic_energy": "F 98%", "motion": "turns FeF₄ groups"}, {"frequency_cm-1": 233, "symmetry": "B1u", "relative_intensity": null, "raman_active": false, "kinetic_energy": "F 70%, Fe 30%", "motion": "bends FeF₄ groups"}, {"frequency_cm-1": 255, "symmetry": "A2g", "relative_intensity": null, "raman_active": false, "kinetic_energy": "F 87%", "motion": "turns FeF₄ groups"}, {"frequency_cm-1": 274, "symmetry": "Eu (⊥ c)", "relative_intensity": 75, "raman_active": false, "kinetic_energy": "F 85%", "motion": "bends FeF₄ groups"}, {"frequency_cm-1": 305, "symmetry": "A1u", "relative_intensity": null, "raman_active": false, "kinetic_energy": "F 100%", "motion": "bends FeF₄ groups"}, {"frequency_cm-1": 335, "symmetry": "Eg", "relative_intensity": null, "raman_active": true, "kinetic_energy": "F 100%", "motion": "stretches Fe–F antisymmetrically"}, {"frequency_cm-1": 420, "symmetry": "A2u (∥ c)", "relative_intensity": 100, "raman_active": false, "kinetic_energy": "F 60%, Fe 40%", "motion": "stretches Fe–F antisymmetrically"}, {"frequency_cm-1": 425, "symmetry": "B1u", "relative_intensity": null, "raman_active": false, "kinetic_energy": "F 71%, Fe 29%", "motion": "stretches Fe–F antisymmetrically"}, {"frequency_cm-1": 435, "symmetry": "Eu (⊥ c)", "relative_intensity": 78, "raman_active": false, "kinetic_energy": "F 67%, Fe 33%", "motion": "stretches Fe–F antisymmetrically"}, {"frequency_cm-1": 459, "symmetry": "A1g", "relative_intensity": null, "raman_active": true, "kinetic_energy": "F 100%", "motion": "stretches Fe–F symmetrically"}, {"frequency_cm-1": 462, "symmetry": "B2g", "relative_intensity": null, "raman_active": true, "kinetic_energy": "F 100%", "motion": "stretches Fe–F symmetrically"}]}, "ground_state": {"method": "r²SCAN+U", "program": "dft", "energy_above_hull_meV_per_atom": 58, "magnetic_order": "antiferromagnetic", "kind_of_order_is_decided_in_this_method": false}, "notes_on_the_results": {"notes": ["The Born charges, as means over directions and each element's atoms, are 2.45 for Sr, 2.22 for Fe and −1.17 for F. A line's dipole needn't follow from the mean Born charges, since their principal values run from 1.61 to 2.55 for Fe and from −1.53 to −0.91 for F.", "The remaining notes are on the crystal's structure and ground state.", "Another structure of this formula, one built by analogy with a form of BaFeF₄, in space group Cmc2_1, lies 24 meV per atom below the crystal.", "The magnetic order is undecided, since the lowest states are too close to rank with confidence."]}, "run_times": {"this_property": ["r²SCAN+U finite-difference Γ-point phonons with their ground state (24 atoms, 36 k-points, spin-polarised): 4.6 min on 16 vCPUs (Intel Xeon).", "r²SCAN+U single point with Berry-phase polarisation, 2 runs (24 atoms, 48 k-points, spin-polarised): 23 to 55 s each on 4 vCPUs (Intel Xeon).", "r²SCAN+U single point with Berry-phase polarisation, 7 runs (24 atoms, 48 k-points, spin-polarised): 32 to 79 s each on 16 vCPUs (Intel Xeon), summing to 6.2 min.", "HSE06 single point (24 atoms, 8 k-points, spin-polarised): 9.8 min on 16 vCPUs (Intel Xeon).", "HSE06 DFPT permittivity and Born charges with their ground state (24 atoms, 8 k-points, further k-points of its own for the field's response, spin-polarised): 2.4 min on 32 vCPUs (Intel Xeon).", "Together these used 6.9 vCPU-hours."]}}